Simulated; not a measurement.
{"title": "Selective deposition: a molecule's loss from a full layer of BuSH [butanethiol] on amorphous TiO₂ with 4.1 OH per nm², by H₂O [water]", "notation": "A star marks what is bound to the surface. Where an atom or a bond is called the face's, it may be the layer's.", "scope": "Only a few sorts of loss were searched, and “the by-product” is whatever leaves the layer. No other isomer of what leaves was searched.", "series": [{"series": "Selective deposition: a molecule's loss from a layer of BuSH [butanethiol] on each surface, by H₂O [water]", "what_changes": "the surface"}, {"series": "Selective deposition: a molecule's loss from a layer of each inhibitor on amorphous TiO₂ with 4.1 OH per nm², by H₂O [water]", "what_changes": "the inhibitor"}, {"series": "Selective deposition: a molecule's loss from a layer of BuSH [butanethiol] on amorphous TiO₂ with 4.1 OH per nm², by each co-reactant", "what_changes": "the co-reactant"}], "method": {"slab": "The slab is a free film of fixed area, which a learned potential quenched from the melt and r²SCAN+rVV10 relaxed. Its lower part is held, and its back is bare. r²SCAN+rVV10 chose the places of three split water molecules on top, and found none of the potential's annealed forms lower. It carries a layer of C₄H₉S from BuSH, held by S–Ti bonds, in place of some of the face's OH (BuSH + OH* → C₄H₉S* + H₂O), with 4 in the cell, or 2.7 per nm². Learned potentials proposed that packing, and it's full by our own criterion. For each sort of loss up to three molecules were tried, from the half that the potential finds better held (or the nearest pairs, for a disulfide), and the easiest is given. A weaker one may go sooner, and the last ones later. For this record DFT relaxed all but the 47 held atoms of the slab's 165 (Ti₃₆C₁₆H₃₈S₄O₇₁), in a periodic cell of 13.00 by 13.00 Å at 120° (1.46 nm²) that is 32.5 Å high.", "dft": "Plane-wave PAW DFT, with a cutoff of 540 eV (around which the plane waves fade out), the Γ point alone, Gaussian smearing of 0.01 eV and a dipole correction. Each gas is one molecule in a box, at the same cutoff. Structures were converged on r²SCAN+rVV10's own forces, to 0.03 eV/Å unless a doubt says otherwise, by our optimiser, in which a learned potential only chooses the next point. Each energy is then a single point with a search for lower electronic states, magnetic ones included. The values in HSE06-D3(BJ), optB88-vdW, rev-vdW-DF2 and ωB97M-V are such single points on r²SCAN+rVV10's structures, and not those methods' own minima or saddles.", "search_for_poses": "The bound state is the lowest unreacted one that the searches for reactions met, so only places near the reacting sites were tried.", "search_for_reactions": "The sorts of reaction were chosen by rule, from the molecule's groups and the face's sites. Each was searched with the potential PET-MAD (PET-MAD-S 1.6, learned from r²SCAN without spin), with D3(BJ) added, from many docked starts at a few sites of each kind, by climbing from half-made bonds and by driving them. DFT followed the likeliest paths of the likeliest sorts, going by their tops and by how firmly their products are held. A product is its own path's, and a lower one may lie at another site. A saddle has a negative curvature in DFT, and was followed down on both sides. No barrier was searched for between the gas, the bound state and a path's own start. A lower path, or another reaction altogether, may exist.", "warnings": "The optimiser's points go through the program's interface for dynamics, which can warn of a trajectory's energy whenever the search jumps to an unrelated structure. A real change of electronic state at a given structure shows against its single point, and is then listed as a doubt.", "states": "All of these are r²SCAN+rVV10's, unless a key names another method. An atom's number is its place in the cell, and a bonded neighbour is any atom within about 1.3 times the sum of the covalent radii, which at a saddle can be a mere contact. Energies count from the surface before the step, with any arriving gas far away. An imaginary wavenumber is from DFT's curvature along a direction that the optimiser's model gave, so its size is a lower limit. A slab's gap and edges are those of the whole thin slab at its k-points, surface states and underside included, so they aren't the material's own. Where a molecule has no bound empty level, its LUMO is a state of its box. The dipole is the whole cell's, and is positive where its positive end is on top. Lists of vibrations hold the other atoms still, and so can give a smaller imaginary one. Positions are those of the molecule and the atoms that hold it, with the vacuum along +z."}, "known_errors": ["This method's transition states missed our check against measurements: r²SCAN+rVV10 put 18 of 19, mostly of small molecules on silicon and metals, lower against the gas than experiments do, and was off by 0.38 eV on average (76% of their mean size, or 3.7 decades in a rate at 250 °C), and rev-vdW-DF2 by 0.30 eV (59%). A second check judged r²SCAN+rVV10's mean errors by pass marks that we fixed beforehand. Its measurements are mostly of small molecules, and its desorptions mostly of weakly bound ones, near 200 K. The 55 free-energy barriers to desorption from metals were 22% off, mostly too high, which passes, but is no better than guessing one value for all (rev-vdW-DF2 was 30% off, mostly too low, and misses). Without Au and Ag r²SCAN+rVV10's error is 32%, which would miss. The 31 on bare oxides and graphite were 18% off, which passes (rev-vdW-DF2 was 29% off, and misses). The 20 prefactors of desorption were 1.5 decades off, mostly too high, which only just passes, but is no better than guessing one value for all. The 16 free-energy barriers to a first reaction on metals were 26% off, mostly too low, which misses (rev-vdW-DF2 was 26% off, mostly too low, and misses). The 14 free-energy barriers to a layer's decomposition on metals were 51% off, mostly too high, which misses, and is no better than guessing one value for all (rev-vdW-DF2 was 50% off, and misses). The worst was four times too high, in a perfect layer that left its fragments no free site, and 3 more layers gave no value. The 10 chances that a precursor reacts at a collision were 4.2 decades off, too high in 8, which misses, and is no better than guessing one value for all (rev-vdW-DF2 was 4.0 decades off, too high in 8, and misses). About half of those references are our estimates from the dose that saturates a face, whereas the calculation is for its best site. The 12 chances that H₂ or CH₄ reacts at a collision with a metal were 1.6 decades off, too high in 12, which passes (rev-vdW-DF2 was 1.0 decades off, too high in 10, and passes). The 43 full layers' densities were 27% off, which misses. On metals the outcome was right for 42 of 43 molecules that react on heating, and 18 of 27 that leave whole, which misses. Another 5 of its slowest cases hadn't ended. No rate was checked for a precursor of Mo, Ru or Hf, on a native oxide, or for any precursor on a layer.", "Outside the rates, energies are electronic ones, extrapolated to no smearing, with no zero-point, thermal or entropy terms and no spin–orbit coupling. They hold for this slab and coverage, and the slab's size wasn't varied for this case.", "The layer is one small, perfect patch, and its neighbours' rearranging adds noise to every energy. A molecule beside a gap, a step or an earlier loss may go much sooner. One that has made further bonds to the face or to its neighbours, which this layer leaves out, may go much later.", "These are calculated steps on ideal slabs, and no forecast of whether or where a film grows, even where the methods agree. A rule that we built on such steps called 22 of 50 published cases of selective deposition rightly (44%), where always saying “no selectivity” gets 25."], "doubts": ["Some of these results are doubtful; see the notes after them."], "binding": {"value": {"quantity": "adsorption energy, which is negative where it binds. With its sign turned it's the barrier to desorption, if none lies in the way of adsorption", "eV": {"r²SCAN+rVV10": -0.87, "HSE06-D3(BJ)": -0.73, "optB88-vdW": -0.78, "rev-vdW-DF2": -0.76, "ωB97M-V": -0.83}, "agreement": "The slab's 5 methods with dispersion agree on the sign, and span 0.14 eV, or 16% of r²SCAN+rVV10's value."}, "held_by": "1 bond between its O and the face's Ti", "shortest_distances_Å": {"its O to the face's Ti": 2.29}, "states": {"the surface alone": {"bonded_neighbours_Å": {"Ti99": "O11 1.79, O88 1.86, O71 1.90, O50 2.15, S114 2.32"}, "bader_charges_e": {"Ti99": 2.21}, "gap_eV": {"r²SCAN+rVV10": 1.58, "HSE06-D3(BJ)": 2.46}, "band_edges_from_the_vacuum_eV": {"r²SCAN+rVV10": {"highest_filled": -5.8, "lowest_empty": -4.22}, "HSE06-D3(BJ)": {"highest_filled": -6.28, "lowest_empty": -3.81}}, "dipole_e_Å": 0.6}, "the free molecule": {"bonded_neighbours_Å": {"O166": "H167 0.96, H168 0.96", "H168": "O166 0.96"}, "bader_charges_e": {"O166": -1.13, "H168": 0.57}, "homo_lumo_gap_eV": {"r²SCAN+rVV10": 7.22, "HSE06-D3(BJ)": 7.97}}, "the bound molecule": {"bonded_neighbours_Å": {"Ti99": "O11 1.83, O88 1.87, O71 1.93, O50 2.15, O166 2.29, S114 2.34", "O166": "H168 0.96, H167 0.97, Ti99 2.29", "H168": "O166 0.96"}, "bader_charges_e": {"Ti99": 2.25, "O166": -1.19, "H168": 0.61, "sum over the atoms from the gas": 0.03}, "gap_eV": {"r²SCAN+rVV10": 1.75, "HSE06-D3(BJ)": 2.63}, "dipole_e_Å": 0.8}}, "vibrations": {"method": "r²SCAN+rVV10, harmonic, with imaginary wavenumbers written as negative", "moving_atoms": "H2O", "zero_point_energy_less_the_reactants_eV": 0.1, "wavenumbers_per_cm": [3824, 3591, 1624, 575, 475, 258, 247, 158, 145]}, "positions_Å": "O11 -0.92 9.27 14.22; O50 0.53 6.95 13.81; O71 -1.63 6.88 15.54; O88 1.52 8.92 15.60; Ti99 -0.17 8.14 15.46; S114 -0.77 8.98 17.55; O166 0.92 6.36 16.39; H167 1.85 6.45 16.64; H168 0.46 6.03 17.17"}, "reactions": [{"sort": "the group's replacement by the co-reactant", "equation": "C₄H₉S* + H₂O → BuSH + OH*", "reacting_bonds": {"where_the_path's_search_began": "at a Ti atom bonded to four O and one S, for the first molecule that was tried", "bonds_to_form": ["H167–S128", "O166–Ti67"], "bonds_to_break": ["O166–H167"], "bonds_free_to_break_or_stay": ["S128–Ti67"]}, "outcome": "One saddle was found on the path.", "values": [{"quantity": "barrier, from the bound molecule to the highest saddle", "eV": {"r²SCAN+rVV10": 0.65, "HSE06-D3(BJ)": 0.65, "optB88-vdW": 0.64, "rev-vdW-DF2": 0.66, "ωB97M-V": 0.75}, "agreement": "The slab's 5 methods with dispersion span 0.11 eV, or 17% of r²SCAN+rVV10's value."}, {"quantity": "energy of the highest saddle, from the reactants apart", "eV": {"r²SCAN+rVV10": -0.23, "HSE06-D3(BJ)": -0.08, "optB88-vdW": -0.14, "rev-vdW-DF2": -0.1, "ωB97M-V": -0.08}, "agreement": "The slab's 5 methods with dispersion agree on the sign, and span 0.15 eV, or 65% of r²SCAN+rVV10's value."}, {"quantity": "reaction energy with all the products on the surface, from the reactants apart", "eV": {"r²SCAN+rVV10": -0.8, "HSE06-D3(BJ)": -0.69, "optB88-vdW": -0.8, "rev-vdW-DF2": -0.72, "ωB97M-V": -0.82}, "agreement": "The slab's 5 methods with dispersion agree on the sign, and span 0.13 eV, or 16% of r²SCAN+rVV10's value."}, {"quantity": "reaction energy with the by-product in the gas, from the reactants apart", "eV": {"r²SCAN+rVV10": 0.15, "HSE06-D3(BJ)": 0.35, "optB88-vdW": 0.34, "rev-vdW-DF2": 0.14, "ωB97M-V": 0.17}, "agreement": "The slab's 5 methods with dispersion agree on the sign, and span 0.21 eV, or 140% of r²SCAN+rVV10's value."}, {"quantity": "desorption energy of the by-product, which includes the surface's relaxation afterwards, with no barrier searched for", "eV": {"r²SCAN+rVV10": 0.94, "HSE06-D3(BJ)": 1.04, "optB88-vdW": 1.14, "rev-vdW-DF2": 0.86, "ωB97M-V": 1.0}, "agreement": "The slab's 5 methods with dispersion agree on the sign, and span 0.28 eV, or 30% of r²SCAN+rVV10's value."}], "states": [{"state": "the path's start", "is": "a minimum", "energy_eV": -0.63, "lengths_Å": {"H167–S128": 2.49, "O166–Ti67": 2.19, "O166–H167": 0.97, "S128–Ti67": 2.39}}, {"state": "the saddle", "is": "a saddle", "energy_eV": -0.23, "lengths_Å": {"H167–S128": 1.55, "O166–Ti67": 1.98, "O166–H167": 1.31, "S128–Ti67": 2.68}, "angles_deg": {"O166–H167–S128": 148, "Ti67–S128–H167": 57, "H167–O166–Ti67": 84, "S128–Ti67–O166": 70}, "imaginary_wavenumber_per_cm": 832, "bonded_neighbours_Å": {"Ti67": "O38 1.78, O24 1.86, O74 1.90, O166 1.98, O91 2.46, S128 2.68", "S128": "H167 1.55, C127 1.83, Ti67 2.68", "O166": "H168 0.96, Ti67 1.98", "H167": "S128 1.55"}, "bader_charges_e": {"Ti67": 2.28, "S128": -0.43, "O166": -1.18, "H167": 0.41}, "gap_eV": {"r²SCAN+rVV10": 1.68, "HSE06-D3(BJ)": 2.57}, "dipole_e_Å": 0.74}, {"state": "the path's end", "is": "a minimum", "energy_eV": -0.8, "lengths_Å": {"H167–S128": 1.35, "O166–Ti67": 1.82, "O166–H167": 3.65, "S128–Ti67": 2.97}, "bonded_neighbours_Å": {"Ti67": "O38 1.79, O166 1.82, O24 1.88, O74 1.91, S128 2.97", "S128": "H167 1.35, C127 1.82, Ti67 2.97", "O166": "H168 0.96, Ti67 1.82", "H167": "S128 1.35"}, "bader_charges_e": {"Ti67": 2.29, "S128": -0.04, "O166": -1.14, "H167": -0.01}, "gap_eV": {"r²SCAN+rVV10": 1.68, "HSE06-D3(BJ)": 2.56}, "dipole_e_Å": 0.77}, {"state": "the surface after the step", "is": "a minimum", "lengths_Å": {"O166–Ti67": 1.81}, "bonded_neighbours_Å": {"Ti67": "O38 1.78, O166 1.81, O24 1.85, O74 1.86", "O166": "H168 0.97, Ti67 1.81"}, "bader_charges_e": {"Ti67": 2.29, "O166": -1.14}, "gap_eV": {"r²SCAN+rVV10": 1.62, "HSE06-D3(BJ)": 2.49}, "band_edges_from_the_vacuum_eV": {"r²SCAN+rVV10": {"highest_filled": -5.95, "lowest_empty": -4.34}, "HSE06-D3(BJ)": {"highest_filled": -6.42, "lowest_empty": -3.93}}, "dipole_e_Å": 0.51}, {"state": "the leaving gas", "is": "a molecule of C₄H₁₀S", "lengths_Å": {"H167–S128": 1.34}, "bonded_neighbours_Å": {"S128": "H167 1.34, C127 1.82", "H167": "S128 1.34"}, "bader_charges_e": {"S128": 0.0, "H167": -0.06}, "homo_lumo_gap_eV": {"r²SCAN+rVV10": 5.38, "HSE06-D3(BJ)": 5.77}}], "vibrations_at_its_top": {"method": "r²SCAN+rVV10, harmonic, with imaginary wavenumbers written as negative", "moving_atoms": "C4H11OSTi", "zero_point_energy_less_the_reactants_eV": -0.06, "wavenumbers_per_cm": [3783, 3097, 3094, 3081, 3059, 3042, 3032, 3009, 2995, 2963, 1497, 1484, 1479, 1457, 1448, 1399, 1377, 1329, 1320, 1309, 1292, 1248, 1219, 1199, 1103, 1069, 1067, 1011, 924, 887, 803, 755, 672, 652, 611, 510, 476, 406, 387, 347, 299, 278, 262, 237, 196, 157, 113, 109, 98, 81, 78, 64, 24, -838]}, "positions_Å": {"the saddle": "O24 6.77 8.01 15.60; O38 4.11 8.81 16.48; Ti67 5.12 7.38 16.17; O74 4.43 6.89 14.47; O91 5.91 5.11 15.65; C124 -0.70 3.79 18.02; C125 0.74 4.27 18.10; C126 0.86 5.77 17.85; C127 2.22 6.37 18.17; S128 3.55 5.50 17.27; H129 -1.29 4.20 18.84; H130 -1.17 4.10 17.09; H131 -0.77 2.70 18.07; H132 1.35 3.74 17.36; H133 1.17 4.03 19.08; H134 0.60 5.96 16.80; H135 0.12 6.31 18.45; H136 2.44 6.26 19.24; H137 2.24 7.43 17.91; O166 5.77 6.94 18.00; H167 4.80 6.07 17.98; H168 6.65 6.56 18.06", "the surface after the step": "O24 6.82 8.01 15.67; O38 4.12 8.95 16.46; Ti67 5.10 7.49 16.15; O74 4.35 6.78 14.61; O166 5.02 6.54 17.68; H168 5.37 5.64 17.63"}}], "rates": {"about": "Rates are by transition-state theory, from each named method's energies on r²SCAN+rVV10's structures, with a value for each temperature. The spread is the range of the methods' logarithms. rev-vdW-DF2 and optB88-vdW are close kin, so their agreement shows little. Gases are ideal, with their translation, rigid rotation, symmetry number and spin. Calculated vibrations are r²SCAN+rVV10's harmonic ones, of the whole molecule and of the surface's light atoms that it engages. A small imaginary one counts as real, and any under 50 cm⁻¹ is raised to that. Every site is taken to cover 0.2 nm², to match the calculated one, to ignore its neighbours and to trap each molecule that strikes it while it's empty. Desorption follows from that by detailed balance. “At once” marks a constant over kT/h, about 10¹³ s⁻¹, where this theory fails and no spread is given. A reaction's rate is how fast an unreacted site is converted for good, if that were its only reaction. A layer's group that leaves as a molecule counts as lost only once it's in the gas. The rate includes the wait for a molecule, so it can't exceed the collisions, and methods that all reach that limit may still differ on the barrier. Tunnelling, other conformers and a weakly bound molecule's free gliding are left out, so the spread isn't the whole error. These are single steps on an ideal face, and not rates of growth.", "celsius": [150, 250, 350, 450], "gas_pressure_Pa": 10, "log10_collisions_with_a_site_per_second": [4.8, 4.7, 4.7, 4.7], "the_whole_molecule": {"vibrations": "calculated", "entropy_of_adsorption_J_per_mol_K_at_250_C_and_1_bar": -141, "desorption": {"log10_prefactor_per_second_at_250_C": 15.9, "arrhenius_activation_energy_eV_at_250_C": {"r²SCAN+rVV10": 0.76, "rev-vdW-DF2": 0.64, "optB88-vdW": 0.66, "HSE06-D3(BJ)": 0.62, "ωB97M-V": 0.71}, "log10_rate_constant_per_second": {"r²SCAN+rVV10": [6.8, 8.6, 9.7, 10.5], "rev-vdW-DF2": [8.2, 9.7, 10.7, 11.3], "optB88-vdW": [8.0, 9.5, 10.5, 11.2], "HSE06-D3(BJ)": [8.5, 9.9, 10.9, 11.5], "ωB97M-V": [7.4, 9.0, 10.1, 10.9], "spread": [1.7, 1.3, 1.2, 1.0]}}, "log10_share_of_sites_taken_if_it_did_not_react": {"r²SCAN+rVV10": [-2.0, -3.8, -5.0, -5.9], "rev-vdW-DF2": [-3.4, -4.9, -6.0, -6.7], "optB88-vdW": [-3.2, -4.8, -5.8, -6.6], "HSE06-D3(BJ)": [-3.7, -5.2, -6.2, -6.9], "ωB97M-V": [-2.6, -4.3, -5.4, -6.2], "spread": [1.7, 1.4, 1.2, 1.0]}}, "reactions": [{"equation": "C₄H₉S* + H₂O → BuSH + OH*", "vibrations": "calculated", "over_its_transition_state_from_the_bound_molecule": {"log10_prefactor_per_second_at_250_C": 12.5, "arrhenius_activation_energy_eV_at_250_C": {"r²SCAN+rVV10": 0.5, "rev-vdW-DF2": 0.51, "optB88-vdW": 0.49, "HSE06-D3(BJ)": 0.5, "ωB97M-V": 0.6}, "log10_rate_constant_per_second": {"r²SCAN+rVV10": [6.5, 7.7, 8.4, 9.0], "rev-vdW-DF2": [6.4, 7.6, 8.3, 8.9], "optB88-vdW": [6.7, 7.8, 8.5, 9.1], "HSE06-D3(BJ)": [6.5, 7.6, 8.4, 9.0], "ωB97M-V": [5.3, 6.7, 7.6, 8.3], "spread": [1.4, 1.1, 0.9, 0.8]}}, "log10_reverse_rate_constant_per_second": {"r²SCAN+rVV10": [6.1, 7.3, 8.1, 8.6], "rev-vdW-DF2": [5.5, 6.8, 7.7, 8.3], "optB88-vdW": [5.1, 6.4, 7.3, 8.0], "HSE06-D3(BJ)": [5.8, 7.0, 7.8, 8.4], "ωB97M-V": [4.1, 5.6, 6.7, 7.4], "spread": [2.0, 1.7, 1.4, 1.2]}, "desorption_of_its_by_product": {"log10_prefactor_per_second_at_250_C": 17.3, "arrhenius_activation_energy_eV_at_250_C": {"r²SCAN+rVV10": 0.83, "rev-vdW-DF2": 0.75, "optB88-vdW": 1.03, "HSE06-D3(BJ)": 0.93, "ωB97M-V": 0.89}, "log10_rate_constant_per_second": {"r²SCAN+rVV10": [7.3, 9.2, 10.5, 11.4], "rev-vdW-DF2": [8.3, 10.1, 11.2, 12.0], "optB88-vdW": [5.0, 7.3, 8.9, 10.0], "HSE06-D3(BJ)": [6.2, 8.3, 9.8, 10.8], "ωB97M-V": [6.7, 8.7, 10.1, 11.0], "spread": [3.3, 2.8, 2.3, 2.0]}}, "log10_chance_that_a_colliding_molecule_reacts_before_it_leaves": {"r²SCAN+rVV10": [-0.5, -0.9, -1.3, -1.5], "rev-vdW-DF2": [-1.8, -2.1, -2.3, -2.4], "optB88-vdW": [-1.7, -1.8, -2.0, -2.1], "HSE06-D3(BJ)": [-2.1, -2.3, -2.4, -2.5], "ωB97M-V": [-2.0, -2.3, -2.5, -2.6], "spread": [1.6, 1.4, 1.2, 1.1]}, "log10_rate_per_site_per_second": {"r²SCAN+rVV10": [4.3, 3.8, 3.4, 3.1], "rev-vdW-DF2": [3.0, 2.6, 2.4, 2.2], "optB88-vdW": [3.1, 2.9, 2.7, 2.5], "HSE06-D3(BJ)": [2.7, 2.5, 2.3, 2.1], "ωB97M-V": [2.7, 2.4, 2.2, 2.1], "spread": [1.6, 1.4, 1.2, 1.0]}}]}, "notes_on_the_results": {"doubts": ["This is one patch of 1.5 nm² of one glass, whose sites differ from each other and from other patches'. It has a hollow about 5 Å deep. In r²SCAN+rVV10 its three water molecules gain 1.35, 1.05 and 0.44 eV in turn, so the last is too weakly bound to stay even in moist air, and the second would probably desorb in a hot, dry reactor.", "The layer is crowded, in that its weakest molecule gains 0.3 eV less than a lone one in r²SCAN+rVV10. Any one molecule's loss can relieve that, so a fast loss may only thin the layer."]}, "run_times": ["r²SCAN+rVV10 relaxation, with the learned potential PET-MAD choosing the steps, 6 runs (153 to 168 atoms): 97 to 200 s each on 16 vCPUs (AMD EPYC).", "r²SCAN+rVV10 single point, with a search for lower electronic states, 9 runs (153 to 168 atoms): 166 to 224 s each on 16 vCPUs (AMD EPYC, Intel Xeon).", "r²SCAN+rVV10 relaxation of a molecule in the DFT code, with the learned potential PET-MAD choosing the steps, 2 runs (3 to 15 atoms): 14 to 48 s each on 8 vCPUs (AMD EPYC).", "r²SCAN+rVV10 single point of a molecule in the DFT code, with a search for lower electronic states, 2 runs (3 to 15 atoms): 15 to 56 s each on 8 vCPUs (AMD EPYC).", "search for the step's paths with the learned potential PET-MAD and D3(BJ) (168 atoms): 3,256 s on 32 vCPUs (Intel Xeon).", "r²SCAN+rVV10 search for saddles and their ends in the DFT code, with the learned potential PET-MAD choosing the steps (168 atoms): 1,077 s on 16 vCPUs (AMD EPYC).", "anneals by molecular dynamics, and relaxations with a learned potential, and not DFT (153 atoms): 15 s on one shared H100.", "rev-vdW-DF2 single point of a molecule in the DFT code, with a search for lower electronic states, 2 runs (3 to 15 atoms): 9 to 43 s each on 8 vCPUs (AMD EPYC).", "optB88-vdW single point of a molecule in the DFT code, with a search for lower electronic states, 2 runs (3 to 15 atoms): 16 to 44 s each on 8 vCPUs (AMD EPYC).", "HSE06-D3(BJ) single point of a molecule in the DFT code, with a search for lower electronic states, 2 runs (3 to 15 atoms): 10 to 52 s each on 8 vCPUs (AMD EPYC).", "ωB97M-V single point of a molecule in the DFT code, with a search for lower electronic states, 2 runs (3 to 15 atoms): 44 to 121 s each on 8 vCPUs (AMD EPYC, Intel Xeon).", "rev-vdW-DF2 single point, with a search for lower electronic states (165 atoms): 102 s on 16 vCPUs (AMD EPYC).", "optB88-vdW single point, with a search for lower electronic states (165 atoms): 106 s on 16 vCPUs (AMD EPYC).", "HSE06-D3(BJ) single point, with a search for lower electronic states (165 atoms): 32 s on one H200.", "ωB97M-V single point, with a search for lower electronic states (165 atoms): 56 s on one H200.", "rev-vdW-DF2 single points on 4 structures in the DFT code, with a search for lower electronic states (168 atoms): 438 s on 16 vCPUs (AMD EPYC).", "optB88-vdW single points on 4 structures in the DFT code, with a search for lower electronic states (168 atoms): 432 s on 16 vCPUs (AMD EPYC).", "HSE06-D3(BJ) single points on 4 structures in the DFT code, with a search for lower electronic states (168 atoms): 97 s on one H200.", "ωB97M-V single points on 4 structures in the DFT code, with a search for lower electronic states (168 atoms): 232 s on one H200.", "r²SCAN+rVV10 force constants by finite differences in the DFT code, 11 runs (153 to 168 atoms): 354 to 2,095 s each on 16 vCPUs (AMD EPYC).", "r²SCAN+rVV10 force constants by finite differences in the DFT code, 2 runs (3 to 15 atoms): 57 to 888 s each on 8 vCPUs (AMD EPYC)."]}